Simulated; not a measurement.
{"formula": "CsTlGe2F6", "space_group": "C2/c", "property": "orbital make-up of the electronic states", "method": {"name": "r²SCAN, with Löwdin's projections of the states", "program": "our DFT code", "known_error": "In our tests on 61 crystals, our DFT code and VASP agreed within 0.05 eV on a centre and 1 point on a share nine times in ten, but another choice of orbitals often changes a share by 10 to 60% of itself, and typically moves a centre by 0.1 eV, or by 0.3 for an early metal's d and 0.7 for a metal's p."}, "notes": ["Our DFT code projects the states on free atoms' orbitals, made orthogonal by Löwdin's method, and our own script averages over energy, so counts and shares are approximate.", "A shell's centre is the mean energy of the middle 80% of its filled states, over all its element's atoms, and its marks are the means around their 10% and 90% points. Its count includes its share of the bonds, so a formally empty shell has one too.", "What a shell has below the lowest energy that is counted, as in the 2s bands of N, O and F, is left out, so its count can be short.", "Energies are from the valence-band top, and states are counted down to −12 eV, or −17 for Cs 5p, Tl 6s and Ge 4s. A shell may have gaps between its marks, so its centre is a mean and needn't be a level. Weight in a distant band can pull a mark far out, and the centre too.", "The shares of the highest filled and the lowest empty state are means over any states that are degenerate with them. Those within 0.3 eV can differ, since a flatter band nearby can outweigh that state.", "The rest of the states lies in shells that aren't named, such as most elements' outer s, or in no orbital, as between the atoms. Most metals' empty p shells aren't projected on, so their neighbours' counts and shares take in part of that weight.", "The empty d shell of Cs isn't projected on, so the other atoms' shares take in part of that weight.", "These states are calculated without spin–orbit coupling, which would split Cs 5p and Tl 6p.", "The remaining notes are on the crystal's structure and ground state.", "Without spin–orbit coupling, the gap in r²SCAN of a halide of Tl or Pb is typically about 10% too narrow.", "With spin–orbit coupling a gap in r²SCAN is usually too narrow, so it needn't be nearer the real one than the gap without."], "values": {"filled_shells": {"Cs 5p": {"electrons_per_atom": 6.0, "centre_eV": -6.67, "lower_mark_eV": -6.7, "upper_mark_eV": -5.5}, "Tl 6s": {"electrons_per_atom": 1.9, "centre_eV": -3.16, "lower_mark_eV": -5.4, "upper_mark_eV": -1.7}, "Tl 6p": {"electrons_per_atom": 0.4, "centre_eV": -3.95, "lower_mark_eV": -5.6, "upper_mark_eV": -1.2}, "Ge 4s": {"electrons_per_atom": 1.5, "centre_eV": -4.27, "lower_mark_eV": -8.1, "upper_mark_eV": -0.3}, "Ge 4p": {"electrons_per_atom": 1.1, "centre_eV": -3.42, "lower_mark_eV": -5.6, "upper_mark_eV": -0.4}, "F 2p": {"electrons_per_atom": 5.6, "centre_eV": -4.11, "lower_mark_eV": -6.2, "upper_mark_eV": -2.8}}, "shares_within_0.3_eV_of_the_valence_band_top_percent": {"Ge 4s": 44, "F 2p": 29, "Ge 4p": 23, "Tl 6p": 1, "the rest": 2}, "shares_within_0.3_eV_of_the_conduction_band_bottom_percent": {"Ge 4p": 43, "Tl 6p": 36, "F 2p": 9, "Ge 4s": 1, "Tl 6s": 1, "the rest": 10}, "shares_of_the_highest_filled_state_percent": {"Ge 4s": 46, "F 2p": 28, "Ge 4p": 23, "Tl 6p": 1, "the rest": 2}, "shares_of_the_lowest_empty_state_percent": {"Tl 6p": 49, "Ge 4p": 34, "F 2p": 8, "Ge 4s": 1, "the rest": 9}}, "structure": {"cell": {"a": 9.622, "b": 12.001, "c": 7.664, "beta": 106.85}, "sites": [["Cs", "4e", 0, 0.1582, 0.25], ["Tl", "4e", 0, 0.5556, 0.25], ["Ge", "8f", 0.1796, 0.1423, 0.8205], ["F", "8f", 0.1185, 0.3646, 0.1014], ["F", "8f", 0.1778, 0.0455, 0.6359], ["F", "8f", 0.1801, 0.2661, 0.6807]], "relaxed_in": "r²SCAN", "starting_structure": "a calculated one from the Alexandria database"}, "ground_state": {"method": "r²SCAN", "program": "our DFT code", "energy_above_hull_meV_per_atom": 78, "magnetic_order": "none"}, "notes_on_the_results": {"notes": ["The highest energy at which Cs 5p holds most of the states is −6.55 eV, and the next band begins 1.00 eV above that."]}, "run_times": {"this_property": ["Our DFT code, r²SCAN single point with density of states (20 atoms, 4×4×4 k-mesh, 8×8×8 k-mesh for the density of states): 39 s on 16 vCPUs (AMD EPYC)."]}}